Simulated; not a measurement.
{"formula": "C5H5ClNO4Re", "space_group": "P2_1/c", "property": "Bader charges", "method": {"name": "r²SCAN+rVV10, with Bader's analysis of the density", "program": "our DFT code", "known_error": "In our tests on over 100 crystals, our DFT code's and VASP's mean charges of an element differed by 0.01 e in the median, and by about 0.3 e at most, in perchlorates, where our DFT code's match a calculation with all the electrons."}, "notes": ["Sites are numbered by element in the order of the structure's list, and are given only where an element's atoms differ by 0.05 e or more.", "A Bader charge is not an oxidation state: in a salt it's usually smaller, and in an alloy it also counts how the atoms share the space.", "Our own script averages the atoms' charges, and gives any maximum of the density on a bond between two like atoms of a non-metal or metalloid to those atoms.", "The values leave out spin–orbit coupling.", "The remaining notes are on the crystal's structure and ground state.", "In a crystal of molecules, the gap in r²SCAN+rVV10 was typically 35 to 45% narrower than by G₀W₀ in our tests."], "values": {"mean_charges_e": {"N": -1.36, "H": 0.23, "Re": 2.91, "C": 0.24, "O": -0.95, "Cl": -0.12}, "charges_of_unlike_sites_e": {"H1": 0.14, "H2": 0.16, "H3": 0.15, "H4": 0.13, "H5": 0.56, "C1": 0.03, "C2": 0.66, "C3": 0.08, "C4": 0.46, "C5": -0.01, "O1": -0.94, "O2": -0.92, "O3": -0.99, "O4": -0.93}, "mean_basin_volumes_Å3": {"N": 12.3, "H": 4.9, "Re": 11.8, "C": 10.0, "O": 18.2, "Cl": 29.0}}, "structure": {"cell": {"a": 5.085, "b": 12.669, "c": 12.603, "beta": 95.73}, "sites": [["N", "4e", 0.2088, 0.0479, 0.2317], ["H", "4e", 0.0614, 0.1375, 0.9326], ["H", "4e", 0.2735, 0.0338, 0.6268], ["H", "4e", 0.3066, 0.5032, 0.5854], ["H", "4e", 0.351, 0.1524, 0.7844], ["H", "4e", 0.3595, 0.1043, 0.2342], ["Re", "4e", 0.2986, 0.7379, 0.3967], ["C", "4e", 0.0301, 0.0876, 0.8628], ["C", "4e", 0.0548, 0.0425, 0.3116], ["C", "4e", 0.1507, 0.0294, 0.6919], ["C", "4e", 0.1711, 0.5147, 0.6453], ["C", "4e", 0.1922, 0.0949, 0.78], ["O", "4e", 0.0406, 0.2286, 0.1033], ["O", "4e", 0.3876, 0.6311, 0.9062], ["O", "4e", 0.3888, 0.6849, 0.2777], ["O", "4e", 0.4458, 0.6673, 0.5036], ["Cl", "4e", 0.1256, 0.1269, 0.4148]], "relaxed_in": "r²SCAN+rVV10", "starting_structure": "a measured one from the Crystallography Open Database"}, "ground_state": {"method": "r²SCAN+rVV10", "program": "our DFT code", "energy_above_hull_meV_per_atom": 242, "magnetic_order": "none"}, "run_times": {"this_property": ["Our DFT code, r²SCAN+rVV10 single point with Bader charges (68 atoms, 48 k-points): 53 s on 16 vCPUs (Intel Xeon)."]}}